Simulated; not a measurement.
{"formula": "Y4SiTe2Se", "space_group": "P2/m", "property": "Bader charges", "method": {"name": "r²SCAN+rVV10, with Bader's analysis of the density", "program": "our DFT code", "known_error": "In our tests on over 100 crystals, our DFT code's and VASP's mean charges of an element differed by 0.01 e in the median, and by about 0.3 e at most, in perchlorates, where our DFT code's match a calculation with all the electrons."}, "notes": ["A Bader charge is not an oxidation state: in a salt it's usually smaller, and in an alloy it also counts how the atoms share the space.", "Our own script averages the atoms' charges, and gives any maximum of the density on a bond between two like atoms of a non-metal or metalloid to those atoms.", "Electrons between the atoms, as in an electride, count as an atom's unless the density has a maximum there.", "The values leave out spin–orbit coupling."], "values": {"mean_charges_e": {"Y": 1.69, "Si": -2.27, "Te": -1.45, "Se": -1.62}, "mean_basin_volumes_Å3": {"Y": 16.6, "Si": 34.8, "Te": 40.0, "Se": 32.5}}, "structure": {"cell": {"a": 7.254, "b": 4.186, "c": 7.441, "beta": 108.98}, "sites": [["Y", "2m", 0.2493, 0, 0.7802], ["Y", "2n", 0.2308, 0.5, 0.2183], ["Si", "1a", 0, 0, 0], ["Te", "1f", 0, 0.5, 0.5], ["Te", "1g", 0.5, 0, 0.5], ["Se", "1e", 0.5, 0.5, 0]], "relaxed_in": "r²SCAN+rVV10", "starting_structure": "a calculated one from the Alexandria database"}, "ground_state": {"method": "r²SCAN+rVV10", "program": "our DFT code", "energy_above_hull_meV_per_atom": 0, "magnetic_order": "none"}, "run_times": {"this_property": ["Our DFT code, r²SCAN+rVV10 single point with Bader charges (8 atoms, 420 k-points): 12 s on 16 vCPUs (AMD EPYC)."]}}